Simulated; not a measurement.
{"material": "Si₀.₃₄₃₇₅Ge₀.₆₅₆₂₅/Ge on Si₀.₃₄₃₇₅Ge₀.₆₅₆₂₅(001)", "family": "junctions of silicon, germanium and tin", "design": {"substrate": "Si0.34375Ge0.65625", "face": "001", "first": "Si0.34375Ge0.65625", "second": "Ge"}, "junction": "Si₀.₃₄₃₇₅Ge₀.₆₅₆₂₅/Ge on Si₀.₃₄₃₇₅Ge₀.₆₅₆₂₅(001)", "substrate": "Si0.34375Ge0.65625", "face": "001", "method": "VASP. Each layer is strained to the substrate's lattice and relaxed in r²SCAN+rVV10. Its band edges are HSE06's, plus the shift that spin–orbit coupling gives the valence edge in r²SCAN. A superlattice of the two, relaxed in r²SCAN, lines them up. An alloy's conduction edge is the centre of its lowest unfolded valley. Its valence edge comes from the centre of its cell's three top levels, split again by the standard three-band formula, with its parents' calculated splitting under this strain and the cell's own strength of spin–orbit coupling.", "check_against_measurements": {"summary": "Against 19 measured junctions on (001), the barrier for holes missed by 0.10 eV on average, which passed narrowly. Most were measured by only one laboratory each, 17 have pure silicon as one side, and only three differ in tin, by up to 10%. The four barriers for electrons all join silicon to alloys with at most 35% germanium, so those in germanium-rich or tin alloys are unchecked, as are junctions of germanium with its tin alloys, the (110) face and the gaps.", "properties": {"barrier for holes": {"bar": "met", "least_change_taken_as_resolved": "0.2 eV"}, "barrier for electrons": {"bar": "missed, with only four measured junctions against the six needed, though those were 0.05 eV off on average", "least_change_taken_as_resolved": "0.2 eV"}}}, "limits": "The atoms are at rest and the interfaces abrupt. Each layer is taken as coherent and uniform, whether or not it could be grown so. This method's gaps are mostly too small, by up to about 0.3 eV in cubic III–V compounds, 0.5 in cubic II–VI ones and 0.9 in ZnO, so it can close a narrow gap that is really open. Against the centre of the top levels in cells of 256 atoms, in r²SCAN without spin–orbit coupling, an alloy's valence edge was mostly within 0.04 eV, but up to 0.12 too low in alloys of very unlike anions, whose highest, partly localised level lay up to 0.18 above it. The small cell also mixes the valleys, so the conduction edge can lie 0.3 eV above the cell's lowest level, and is then uncertain by about 0.1.", "definition": "A barrier is the step in energy that a carrier meets in passing from the first layer into the second, as the mean of the superlattice's two interfaces. For electrons it is the second layer's conduction edge less the first's, and for holes the first layer's valence edge less the second's.", "barriers_eV": {"HSE06": {"electrons": 0.112, "holes": -0.326}, "HSE06 with spin–orbit coupling": {"electrons": 0.112, "holes": -0.352}}, "alignment_as_calculated": "of type II, with electrons in the first layer and holes in the second, whose edges lie 0.59 eV apart, though its smaller barrier is near enough to zero for the method's error to change the type", "first_layer": {"material": "Si0.34375Ge0.65625", "cell": "one special quasirandom structure of 32 atoms", "unstrained_a_by_Vegards_law_A": 5.575, "mean_strain_in_plane_percent": 0.0, "strain_along_growth_axis_percent": -0.18, "mean_tensile_stress_in_plane_GPa": 0.2, "mean_bond_lengths_A": {"Ge–Ge": 2.438, "Si–Ge": 2.402, "Si–Si": 2.363}, "band_gap_eV": {"HSE06": 1.008, "HSE06 with spin–orbit coupling": 0.937}, "HSE06_valleys_above_conduction_edge_eV": {"Δ": [0.05, 0.05, 0.0], "X": [0.17, 0.16, 0.11], "L": [0.25, 0.24, 0.22, 0.24], "Γ": [0.99]}, "splitting_of_top_two_valence_bands_from_its_parents_under_this_strain_eV": 0.0, "small_cells_own_highest_level_above_the_valence_edge_eV": 0.003, "structure_before_relaxing": {"cell_A": [[7.884, 0.0, 0.0], [0.0, 7.884, 0.0], [0.0, 0.0, 11.15]], "symbols": ["Ge", "Ge", "Ge", "Si", "Si", "Ge", "Ge", "Ge", "Ge", "Ge", "Si", "Ge", "Si", "Si", "Si", "Ge", "Ge", "Ge", "Ge", "Ge", "Si", "Si", "Ge", "Ge", "Ge", "Si", "Si", "Ge", "Ge", "Ge", "Si", "Ge"], "positions_A": [[0.0, 0.0, 0.697], [1.971, 0.0, 2.091], [1.971, 1.971, 3.484], [0.0, 1.971, 4.878], [0.0, 0.0, 6.272], [1.971, 0.0, 7.666], [1.971, 1.971, 9.059], [0.0, 1.971, 10.453], [0.0, 3.942, 0.697], [1.971, 3.942, 2.091], [1.971, 5.913, 3.484], [0.0, 5.913, 4.878], [0.0, 3.942, 6.272], [1.971, 3.942, 7.666], [1.971, 5.913, 9.059], [0.0, 5.913, 10.453], [3.942, 0.0, 0.697], [5.913, 0.0, 2.091], [5.913, 1.971, 3.484], [3.942, 1.971, 4.878], [3.942, 0.0, 6.272], [5.913, 0.0, 7.666], [5.913, 1.971, 9.059], [3.942, 1.971, 10.453], [3.942, 3.942, 0.697], [5.913, 3.942, 2.091], [5.913, 5.913, 3.484], [3.942, 5.913, 4.878], [3.942, 3.942, 6.272], [5.913, 3.942, 7.666], [5.913, 5.913, 9.059], [3.942, 5.913, 10.453]]}, "structure_after_relaxing": {"cell_A": [[7.884, 0.0, 0.0], [0.0, 7.884, 0.0], [0.0, 0.0, 11.13]], "symbols": ["Ge", "Ge", "Ge", "Si", "Si", "Ge", "Ge", "Ge", "Ge", "Ge", "Si", "Ge", "Si", "Si", "Si", "Ge", "Ge", "Ge", "Ge", "Ge", "Si", "Si", "Ge", "Ge", "Ge", "Si", "Si", "Ge", "Ge", "Ge", "Si", "Ge"], "positions_A": [[0.004, -0.017, 0.689], [1.963, -0.028, 2.116], [1.942, 1.963, 3.525], [-0.004, 1.973, 4.929], [-0.027, 0.009, 6.254], [1.967, -0.026, 7.618], [1.967, 1.998, 9.01], [-0.005, 1.973, 10.436], [-0.031, 3.961, 0.712], [1.968, 3.969, 2.121], [1.967, 5.919, 3.503], [-0.004, 5.909, 4.875], [0.024, 3.932, 6.26], [1.941, 3.969, 7.639], [1.962, 5.889, 9.003], [-0.004, 5.913, 10.376], [3.938, -0.014, 0.694], [5.921, -0.027, 2.114], [5.944, 1.999, 3.502], [3.948, 1.948, 4.91], [3.97, -0.016, 6.274], [5.918, -0.027, 7.617], [5.916, 1.941, 9.004], [3.946, 1.977, 10.43], [3.973, 3.956, 0.718], [5.917, 3.97, 2.12], [5.918, 5.889, 3.481], [3.947, 5.936, 4.852], [3.916, 3.958, 6.282], [5.943, 3.968, 7.64], [5.921, 5.94, 8.997], [3.945, 5.908, 10.37]]}}, "second_layer": {"material": "Ge", "cell": "four atoms", "unstrained_a_by_Vegards_law_A": 5.65, "mean_strain_in_plane_percent": -1.33, "strain_along_growth_axis_percent": 1.02, "mean_tensile_stress_in_plane_GPa": -2.0, "mean_bond_lengths_A": {"Ge–Ge": 2.433}, "band_gap_eV": {"HSE06": 0.794, "HSE06 with spin–orbit coupling": 0.697}, "HSE06_valleys_above_conduction_edge_eV": {"L": [-0.0, -0.0, -0.0, -0.0], "Δ": [0.09, 0.09, 0.32], "Γ": [0.21], "X": [0.3, 0.3, 0.5]}, "r2SCAN_splitting_of_top_two_valence_bands_eV": 0.099, "structure_before_relaxing": {"cell_A": [[3.942, 0.0, 0.0], [0.0, 3.942, 0.0], [0.0, 0.0, 5.721]], "symbols": ["Ge", "Ge", "Ge", "Ge"], "positions_A": [[0.0, 0.0, 0.715], [1.971, 0.0, 2.146], [1.971, 1.971, 3.576], [0.0, 1.971, 5.006]]}, "structure_after_relaxing": {"cell_A": [[3.942, 0.0, 0.0], [0.0, 3.942, 0.0], [0.0, 0.0, 5.708]], "symbols": ["Ge", "Ge", "Ge", "Ge"], "positions_A": [[0.0, -0.0, 0.713], [1.971, 0.0, 2.14], [1.971, 1.971, 3.567], [-0.0, 1.971, 4.994]]}}, "superlattice_before_relaxing": {"cell_A": [[7.884, 0.0, 0.0], [0.0, 7.884, 0.0], [0.0, 0.0, 33.817]], "symbols": ["Ge", "Ge", "Ge", "Si", "Si", "Ge", "Ge", "Ge", "Ge", "Ge", "Si", "Ge", "Si", "Si", "Si", "Ge", "Ge", "Ge", "Ge", "Ge", "Si", "Si", "Ge", "Ge", "Ge", "Si", "Si", "Ge", "Ge", "Ge", "Si", "Ge", "Ge", "Ge", "Ge", "Si", "Ge", "Ge", "Si", "Ge", "Ge", "Ge", "Ge", "Ge", "Ge", "Si", "Si", "Ge", "Ge", "Ge", "Ge", "Ge", "Ge", "Ge", "Ge", "Ge", "Ge", "Ge", "Ge", "Ge", "Ge", "Ge", "Ge", "Ge", "Ge", "Ge", "Ge", "Ge", "Ge", "Ge", "Ge", "Ge", "Ge", "Ge", "Ge", "Ge", "Ge", "Ge", "Ge", "Ge", "Ge", "Ge", "Ge", "Ge", "Ge", "Ge", "Ge", "Ge", "Ge", "Ge", "Ge", "Ge", "Ge", "Ge", "Ge", "Ge"], "positions_A": [[0.004, 7.867, 0.689], [1.963, 7.856, 2.116], [1.942, 1.963, 3.525], [7.88, 1.973, 4.929], [7.857, 0.009, 6.254], [1.967, 7.858, 7.618], [1.967, 1.998, 9.01], [7.879, 1.973, 10.436], [7.854, 3.961, 0.712], [1.968, 3.969, 2.121], [1.967, 5.919, 3.503], [7.881, 5.909, 4.875], [0.024, 3.932, 6.26], [1.941, 3.969, 7.639], [1.962, 5.889, 9.003], [7.88, 5.913, 10.376], [3.938, 7.871, 0.694], [5.921, 7.857, 2.114], [5.944, 1.999, 3.502], [3.948, 1.948, 4.91], [3.97, 7.868, 6.274], [5.918, 7.857, 7.617], [5.916, 1.941, 9.004], [3.946, 1.977, 10.43], [3.973, 3.956, 0.718], [5.917, 3.97, 2.12], [5.918, 5.889, 3.481], [3.947, 5.936, 4.852], [3.916, 3.958, 6.282], [5.943, 3.968, 7.64], [5.921, 5.94, 8.997], [3.945, 5.908, 10.37], [0.004, 7.867, 11.819], [1.963, 7.856, 13.245], [1.942, 1.963, 14.655], [7.88, 1.973, 16.059], [7.854, 3.961, 11.842], [1.968, 3.969, 13.251], [1.967, 5.919, 14.632], [7.881, 5.909, 16.004], [3.938, 7.871, 11.824], [5.921, 7.857, 13.244], [5.944, 1.999, 14.632], [3.948, 1.948, 16.039], [3.973, 3.956, 11.848], [5.917, 3.97, 13.25], [5.918, 5.889, 14.611], [3.947, 5.936, 15.981], [0.0, 0.0, 17.408], [1.971, 0.0, 18.835], [1.971, 1.971, 20.262], [0.0, 1.971, 21.689], [0.0, 0.0, 23.115], [1.971, 0.0, 24.542], [1.971, 1.971, 25.969], [0.0, 1.971, 27.396], [0.0, 0.0, 28.823], [1.971, 0.0, 30.25], [1.971, 1.971, 31.677], [0.0, 1.971, 33.104], [0.0, 3.942, 17.408], [1.971, 3.942, 18.835], [1.971, 5.913, 20.262], [0.0, 5.913, 21.689], [0.0, 3.942, 23.115], [1.971, 3.942, 24.542], [1.971, 5.913, 25.969], [0.0, 5.913, 27.396], [0.0, 3.942, 28.823], [1.971, 3.942, 30.25], [1.971, 5.913, 31.677], [0.0, 5.913, 33.104], [3.942, 0.0, 17.408], [5.913, 0.0, 18.835], [5.913, 1.971, 20.262], [3.942, 1.971, 21.689], [3.942, 0.0, 23.115], [5.913, 0.0, 24.542], [5.913, 1.971, 25.969], [3.942, 1.971, 27.396], [3.942, 0.0, 28.823], [5.913, 0.0, 30.25], [5.913, 1.971, 31.677], [3.942, 1.971, 33.104], [3.942, 3.942, 17.408], [5.913, 3.942, 18.835], [5.913, 5.913, 20.262], [3.942, 5.913, 21.689], [3.942, 3.942, 23.115], [5.913, 3.942, 24.542], [5.913, 5.913, 25.969], [3.942, 5.913, 27.396], [3.942, 3.942, 28.823], [5.913, 3.942, 30.25], [5.913, 5.913, 31.677], [3.942, 5.913, 33.104]]}, "superlattice_after_relaxing": {"cell_A": [[7.884, 0.0, 0.0], [0.0, 7.884, 0.0], [0.0, 0.0, 33.817]], "symbols": ["Ge", "Ge", "Ge", "Si", "Si", "Ge", "Ge", "Ge", "Ge", "Ge", "Si", "Ge", "Si", "Si", "Si", "Ge", "Ge", "Ge", "Ge", "Ge", "Si", "Si", "Ge", "Ge", "Ge", "Si", "Si", "Ge", "Ge", "Ge", "Si", "Ge", "Ge", "Ge", "Ge", "Si", "Ge", "Ge", "Si", "Ge", "Ge", "Ge", "Ge", "Ge", "Ge", "Si", "Si", "Ge", "Ge", "Ge", "Ge", "Ge", "Ge", "Ge", "Ge", "Ge", "Ge", "Ge", "Ge", "Ge", "Ge", "Ge", "Ge", "Ge", "Ge", "Ge", "Ge", "Ge", "Ge", "Ge", "Ge", "Ge", "Ge", "Ge", "Ge", "Ge", "Ge", "Ge", "Ge", "Ge", "Ge", "Ge", "Ge", "Ge", "Ge", "Ge", "Ge", "Ge", "Ge", "Ge", "Ge", "Ge", "Ge", "Ge", "Ge", "Ge"], "positions_A": [[-0.002, 7.877, 0.688], [1.96, 7.863, 2.119], [1.94, 1.961, 3.539], [7.88, 1.973, 4.939], [7.856, 0.007, 6.256], [1.967, 7.857, 7.615], [1.966, 1.999, 9.005], [7.879, 1.971, 10.43], [7.859, 3.951, 0.724], [1.967, 3.963, 2.137], [1.966, 5.922, 3.504], [7.881, 5.91, 4.876], [0.024, 3.933, 6.261], [1.94, 3.97, 7.637], [1.962, 5.889, 8.997], [7.88, 5.914, 10.367], [3.944, 7.883, 0.708], [5.924, 7.864, 2.126], [5.946, 2.0, 3.516], [3.948, 1.947, 4.917], [3.971, 7.866, 6.276], [5.918, 7.856, 7.614], [5.916, 1.939, 8.998], [3.945, 1.976, 10.423], [3.969, 3.945, 0.735], [5.919, 3.963, 2.128], [5.92, 5.888, 3.482], [3.947, 5.938, 4.851], [3.915, 3.96, 6.282], [5.944, 3.969, 7.637], [5.921, 5.942, 8.992], [3.945, 5.908, 10.359], [0.005, 7.865, 11.814], [1.967, 7.853, 13.242], [1.943, 1.973, 14.636], [7.879, 1.976, 16.022], [7.852, 3.962, 11.831], [1.968, 3.971, 13.231], [1.971, 5.909, 14.623], [7.879, 5.907, 15.98], [3.936, 7.868, 11.813], [5.917, 7.855, 13.231], [5.942, 1.998, 14.611], [3.948, 1.974, 16.02], [3.974, 3.958, 11.835], [5.916, 3.972, 13.238], [5.913, 5.889, 14.599], [3.947, 5.909, 15.979], [-0.006, 0.017, 17.399], [1.965, -0.002, 18.837], [1.97, 1.97, 20.265], [0.001, 1.97, 21.694], [0.0, 0.0, 23.122], [1.972, 0.0, 24.546], [1.971, 1.971, 25.971], [0.001, 1.971, 27.398], [0.002, 0.001, 28.827], [1.972, 0.002, 30.259], [1.973, 1.979, 31.686], [-0.004, 1.98, 33.106], [-0.001, 3.924, 17.41], [1.967, 3.943, 18.845], [1.967, 5.914, 20.268], [0.001, 5.914, 21.697], [0.001, 3.941, 23.12], [1.972, 3.942, 24.546], [1.971, 5.914, 25.971], [0.001, 5.914, 27.399], [0.0, 3.942, 28.823], [1.973, 3.94, 30.247], [1.974, 5.906, 31.677], [-0.004, 5.906, 33.09], [3.948, -0.01, 17.424], [5.919, -0.002, 18.847], [5.914, 1.971, 20.269], [3.942, 1.97, 21.692], [3.942, -0.001, 23.119], [5.913, 0.0, 24.546], [5.913, 1.971, 25.972], [3.941, 1.97, 27.397], [3.941, 0.001, 28.826], [5.912, 0.002, 30.249], [5.912, 1.973, 31.677], [3.947, 1.978, 33.112], [3.943, 3.95, 17.43], [5.917, 3.943, 18.847], [5.918, 5.912, 20.271], [3.942, 5.914, 21.691], [3.942, 3.943, 23.118], [5.913, 3.942, 24.545], [5.913, 5.914, 25.972], [3.941, 5.914, 27.398], [3.942, 3.941, 28.821], [5.912, 3.94, 30.246], [5.91, 5.912, 31.668], [3.947, 5.908, 33.105]]}, "run_times": ["r²SCAN+rVV10 relaxation of a strained layer in VASP, 2 runs (4 to 32 atoms): 167 to 2,373 s each on 16 vCPUs (AMD EPYC).", "r²SCAN and HSE06 levels of a strained layer in VASP, 2 runs (4 to 32 atoms): 337 to 1,722 s each on 16 vCPUs (AMD EPYC).", "r²SCAN levels of a strained layer, without and with spin–orbit coupling, in VASP, 2 runs (4 to 32 atoms): 82 to 417 s each on 16 vCPUs (AMD EPYC).", "r²SCAN relaxation of the superlattice in VASP (96 atoms): 609 s on 60 vCPUs (Intel Xeon)."]}